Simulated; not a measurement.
{"formula": "TaCoRuSn", "space_group": "F-43m", "property": "refractive index and optical absorption", "method": {"name": "r²SCAN by independent particles, moved to HSE06's gap, without excitons, local fields, phonons or spin–orbit coupling", "program": "dft", "known_error": "We have no test on magnets, and in our tests on 54 other crystals with direct gaps over 1.2 eV, it missed the refractive index measured below the gap by 3% on average."}, "notes": ["In a magnet one shift for all transitions is crude, and those within an ion's own shell, which colour many such crystals, are missing.", "Spin–orbit coupling, which is left out, may change the gap and this spectrum.", "HSE06 can open a false gap in a magnetic chalcogenide, pnictide or intermetallic compound of V, Cr, Fe, Co or Ni that is really a metal, or make a real gap far too wide: in one of our tests three times the measured one.", "The onsets share the error of HSE06's gap. In our tests on 44 magnetic insulators of 3d metals, HSE06 missed the measured gap, mostly an edge of absorption, by 0.7 eV on average, and was usually too wide.", "Coordinates of k are in the reciprocal axes of the conventional cell.", "The remaining notes are on the crystal's structure and ground state.", "r²SCAN puts the magnetic metals Cr, Fe and Co too low in energy beside many of their compounds, so one that has been made can seem unstable, most of all where that element is among its competing phases.", "In an intermetallic compound, boride, carbide or silicide of a transition metal, the gap in r²SCAN can be too wide as well as too narrow.", "r²SCAN can choose the wrong magnetic order, or give one to a crystal that really has none."], "caution": "Some of these results are doubtful; see the notes after them.", "structure": {"cell": {"a": 6.274}, "sites": [["Ta", "4a", 0, 0, 0], ["Co", "4c", 0.25, 0.25, 0.25], ["Ru", "4d", 0.75, 0.75, 0.75], ["Sn", "4b", 0.5, 0.5, 0.5]], "relaxed_in": "r²SCAN", "starting_structure": "a calculated one from the Open Quantum Materials Database"}, "values": {"refractive_index_at_long_wavelengths": 4.47, "electronic_permittivity": 20.0, "refractive_index_at_589_nm": 5.82, "abbe_number": null, "onset_of_direct_absorption_at_1_per_μm_eV": 1.8, "onset_above_band_gap_eV": 0.93, "onset_of_direct_absorption_at_10_per_μm_eV": 1.91, "direct_absorption_at_589_nm_per_μm": 14, "efficiency_of_an_ideal_solar_cell_0.5_μm_thick_by_direct_absorption_percent": 10.1}, "ground_state": {"method": "r²SCAN", "program": "dft", "energy_above_hull_meV_per_atom": 22, "magnetic_order": "ferromagnetic"}, "notes_on_the_results": {"notes": ["Every transition is moved up by 0.64 eV, which makes the least direct gap 1.80 eV, as in HSE06. The band gap in HSE06 is 0.88 eV, and without phonons nothing is absorbed between the two.", "The transition across r²SCAN's least direct gap, at a point near k = (0.67, 0.67, 0), is weak: its Kane energy 2|p|²/m is 0.33 eV, as a mean over polarisations. The first transition at that point whose mean Kane energy is 1 eV or more lies 1.16 eV higher.", "Up to 9 eV, the mean ε₂, smoothed by 0.1 eV, has peaks of 37 at 3.8 eV and 10 at 7.1 eV.", "Light of 589 nm lies above the direct gap, so the index there is the real part of a complex one, which we haven't tested and which can change fast with the wavelength. The index doesn't rise from 656 nm to 486, where it is 5.82 and 5.36, so it has no Abbe number.", "Sunlight (AM1.5G) offers 52.1 mA/cm² above the band gap of 0.88 eV, of which a film 500 nm thick on a mirror, with no reflection at its front, absorbs 19.5 by direct transitions. With only the radiative loss of a perfect absorber with that gap, a film's efficiency would be 10.1%. With so indirect a gap a real film also absorbs with a phonon's help, as silicon does, and could be far more efficient."]}, "run_times": {"this_property": ["HSE06 single point with band energies (4 atoms, 5×5×5 k-mesh, bands at 5 k-points, spin-polarised): 15 s on 16 vCPUs (AMD EPYC).", "HSE06 single point (4 atoms, 5×5×5 k-mesh, spin-polarised): 13 s on 16 vCPUs (AMD EPYC).", "r²SCAN single point with independent-particle optics (4 atoms, 9×9×9 k-mesh, 60 bands, k·p interpolation between the k-points, spin-polarised): 45 s on 4 vCPUs (AMD EPYC).", "r²SCAN single point with independent-particle optics (4 atoms, 9×9×9 k-mesh, 1 k-point for the optics, 22 empty bands, spin-polarised): 27 s on 4 vCPUs (AMD EPYC).", "Together these used 12 vCPU-minutes."]}}